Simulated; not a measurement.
{"formula": "Sc6Fe", "space_group": "Pnma", "property": "altermagnetism and spin splitting", "method": {"name": "r²SCAN", "program": "The DFT code and BoltzTraP2 26.3.1", "known_error": "Its classing of a given order agreed with a second analysis for all 137 antiferromagnets in our tests, and r²SCAN overstated the largest splitting by 40% in the one metal that we set against photoemission (Yang et al., arXiv:2405.12575)."}, "notes": ["The remaining notes are on the crystal's structure and ground state.", "r²SCAN puts the magnetic metals Cr, Fe and Co too low in energy beside many of their compounds, so one that has been made can seem unstable, most of all where that element is among its competing phases.", "r²SCAN can give a metal moments that are too large, or that the real one lacks, and can choose the wrong order."], "caution": "The crystal's structure or ground state is in some doubt; see the notes after the results.", "values": {"is_altermagnet": true, "largest_spin_moment_within_a_sphere_μB": 0.32, "wave_type": "d", "mean_splitting_in_the_top_1_eV_of_filled_states_eV": 0.019, "mean_splitting_in_the_bottom_1_eV_of_empty_states_eV": 0.015, "largest_splitting_in_those_filled_states_eV": 0.128, "largest_spin_polarisation_of_a_current_percent": null, "is_clearly_below_other_sorts_of_order": false, "best_other_order_less_best_altermagnet_meV_per_magnetic_atom": 2.2}, "structure": {"cell": {"a": 10.904, "b": 10.088, "c": 5.791}, "sites": [["Sc", "4c", 0.0063, 0.25, 0.2286], ["Sc", "4c", 0.2562, 0.25, 0.9345], ["Sc", "8d", 0.0015, 0.5751, 0.2578], ["Sc", "8d", 0.2427, 0.5742, 0.907], ["Fe", "4c", 0.1313, 0.25, 0.5813]], "relaxed_in": "r²SCAN", "starting_structure": "a calculated one from the Alexandria database"}, "ground_state": {"method": "r²SCAN", "program": "dft", "energy_above_hull_meV_per_atom": 106, "magnetic_order": "antiferromagnetic", "kind_of_order_is_decided_in_this_method": false}, "notes_on_the_results": {"notes": ["In the calculated order, spins are opposed in all of the Fe–Sc1 pairs at 2.46 Å. An element's sites are numbered as they come in the structure. The real crystal's pattern can be another.", "It is an altermagnet, of d-wave type. No translation or inversion takes one spin's atoms to the other's, but a twofold screw rotation does. So the two spins' bands are split, with a sign that changes across two surfaces through Γ. Of the orders that were searched, the best that isn't an altermagnet lies within 4 meV per magnetic atom of it, which is too close to rank. An order that alternates from cell to cell is no altermagnet. For each of the 7 distinct ways to double the cell, the one that is most like this order was also run, with no atom moved from this order's own relaxed structure. The lowest of those, which alternates across the (100) planes, lies within 4 meV per magnetic atom of it, which is too close to rank. The energy that is given for the best other order counts the lowest of the doubled cells too.", "The splittings leave out spin–orbit coupling, and are between each band and the same band of the other spin at its k-point. A mean splitting is over a mesh of 251 k-points that is skewed to keep off the planes where symmetry allows no splitting. The largest splitting found in the top 1 eV of the filled states is 0.13 eV, between −0.06 and +0.07 eV from the Fermi level, at a point near k = (0.22, 0.27, 0.14). Bands are paired in order of energy, which understates a splitting where they cross. By BoltzTraP2, at 300 K and with one relaxation time for both spins, a current is polarised by 3% at most, which is less than the k-mesh resolves. Here k is in the reciprocal axes of the conventional cell.", "The remaining notes are on the crystal's structure and ground state.", "The magnetic order is undecided, since the lowest states are too close to rank with confidence."]}, "run_times": {"this_property": ["r²SCAN single point with band energies (28 atoms, 160 k-points, bands at 125 k-points, spin-polarised): 4.5 min on 16 vCPUs (Intel Xeon).", "BoltzTraP2, band interpolation and Boltzmann transport for one spin (28 atoms, 21 bands, 108 irreducible k-points): 2 s on 16 vCPUs (AMD EPYC).", "r²SCAN single point, 12 runs (spin-polarised): from 2.0 min (28 atoms, 64 k-points) to 9.9 min (56 atoms, 32 k-points) on 16 vCPUs (Intel Xeon), summing to 51 min.", "Together these used 15 vCPU-hours."]}}